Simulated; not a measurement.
{"title": "SiF₂ leaving (*Ge)SiHF₂, on Ge(111), with one H on each top Ge atom", "sort": "elimination of a divalent product", "process": "chemical etching, by neutral molecules or atoms in a vacuum, with no ions, light or solvent", "equation": "(*Ge)SiHF₂ → *GeH + SiF₂(g)", "notation": "A star marks an atom that is bound to the rest of the solid, a dot a dangling bond, and (g) one molecule or atom in the gas.", "surface": "Ge(111), with one H on each top Ge atom. In place of one H, a further Si atom with H, F and F was bound to the surface.", "series": [{"series": "A surface atom hands back one end group and leaves with two (the surface: Ge(111), with one H on each top Ge atom; the site: 1; the atom's end groups: HF₂; the atom's bonds to the solid: 1; the added atom: Si)", "what_changes": "the group that moves", "here": "H"}, {"series": "A surface atom hands back one end group and leaves with two (the surface: Ge(111), with one H on each top Ge atom; the site: 1; the atom's bonds to the solid: 1; the added atom: Si; the group that moves: H)", "what_changes": "the atom's end groups", "here": "HF₂"}], "method": {"slab": "The slab was cut from the bulk crystal, with 3 bilayers and an H-capped back. The lowest bilayer and its H are held. For this record DFT relaxed all but the 27 held atoms of the slab's 75 (Ge₅₄SiH₁₈F₂), in a periodic cell of 12.00 by 12.00 Å at 120° (1.25 nm²) that is 25 Å high. The cell's sides and the held atoms' places were set beforehand, with our DFT code, another plane-wave PAW code.", "dft": "Plane-wave PAW DFT in VASP 6.6.1, with a cutoff of 500 eV, a 2×2 mesh of k-points shifted from Γ by 0.5 and 0.5 of a step, Gaussian smearing of 0.01 eV and a dipole correction. Each gas is one molecule in a box, at the same cutoff. The PAW datasets are VASP's F_GW_new, Ge_GW, Ge_d, H_GW and Si, whose projectors are applied in real space on slabs. Of an element's two, the one with the d shell as valence is for its atoms in the bonds that the search named, those that leave, those bound to N, O or F before the step, and a gas's. Structures were converged on r²SCAN+rVV10's own forces, to 0.045 eV/Å unless a doubt says otherwise, by our optimiser, in which a learned potential only chooses the next point. Each energy is then a single point from a fresh start, with its total moment held at a whole number. Where a closed shell on a slab had orbitals that polarise easily, or a narrow gap, a start with opposed moments was tried too, and a triplet if that won, if the gap was narrow or, in r²SCAN+rVV10, if one atom had filled and empty levels close together. A molecule with a small gap was tried at other total moments. Other methods began from r²SCAN+rVV10's moments, and on a slab kept an open shell's total. The lowest state is given, and that search can miss a lower one. The values in HSE06-D3(BJ), rev-vdW-DF2 and RPBE are such single points on r²SCAN+rVV10's structures, and not those methods' own minima or saddles. RPBE has no dispersion term, so can put a state that dispersion binds, as it does a large adsorbed molecule, far too high. Short launches in RPBE start each run, seed its spins, and print the charges of r²SCAN+rVV10's orbitals, which they then hold still. Their energies and forces, of which VASP can warn, aren't used. HSE06's exact exchange is on VASP's coarser grid (PRECFOCK = Fast), which by an estimate puts about 1% of such cases off by 0.02 to 0.05 eV, or over 10% of a small value.", "search": "Paths were searched with the potential PET-MAD (PET-MAD-S 1.6, learned from r²SCAN without spin), with D3(BJ) added. From 1 choice of reacting atoms it relaxed 112 poses with the bonds half made, tried to climb from 20 of them to saddles, and drove the bonds from 10 other starts, and found 24 paths, repeats included. 8 of the lowest paths were then tried in DFT. The record gives the lowest, preferring those without side reactions. Each saddle has a negative curvature in DFT, and was followed down on both sides. A lower path, or another reaction altogether, may exist. Beside those counts, a second search from 37 new starts, with another learned potential, offered DFT two further paths. The path that is given came from it. The lowest product was also sought by a second search, from new starts.", "clusters": "A value “on a cluster” is the slab's in HSE06-D3(BJ), plus the named method's less HSE06-D3(BJ)'s on H10F2Ge4Si, which is cut from each structure around the reacting atoms, with H on its 9 cut bonds. A gas is its own cluster. Those runs are PySCF's, all-electron and scalar-relativistic (X2C), with density fitting and no counterpoise correction. The functionals are in x2c-TZVPPall with added diffuse functions, and the VV10 and rVV10 terms are evaluated on densities that were converged without them. CCSD(T) is on restricted Hartree–Fock orbitals in x2c-TZVPPall, with a frozen core, and without the empty natural orbitals that MP2 and HSE06 hardly fill. MP2 adds those orbitals and the step to x2c-QZVPPall with diffuse functions, without extrapolating. Whatever the cluster leaves out, such as most of a molecule's binding by dispersion, stays the hybrid's. As a test of the cut, the change from r²SCAN+rVV10 to HSE06-D3(BJ) in the barrier differs by 0.04 eV between cluster and slab, or 2% of that value. In six steps of deposition, ωB97M-V's values on a cluster lay a mean 0.07 eV (6%) from its values on the whole slab in our DFT code, mostly binding more, and 0.19 eV (25%) for one adsorption.", "zero_point_terms": "They are harmonic, from the vibrations of 8 atoms at and around the reacting bonds, with all the others held. DFT's are from central differences of 0.03 Å, which soften the turning of an X–H, so that a free H₂'s or HF's reads up to about 200i cm⁻¹. "}, "known_errors": ["Against seven measured activation energies of eliminations from silanes, halodisilanes and germanes in the gas, r²SCAN+rVV10 with zero-point terms was off by 0.18 eV on average (8%), and missed our mark on the changes between like reactions (0.28 eV off, or about 100% of their mean size). On those molecules ωB97M-V (7%) and CCSD(T) (5%) met our marks. Taking SiF₂, SiCl₂, GeCl₂ or GeBr₂ out of a whole dimer on a perfect (100) terrace needed about twice the energy that their measured desorption temperatures imply (2.1 eV or 93% more, for an assumed prefactor of 10¹⁴ per second), which missed our mark, so a real face probably loses them by another route. These checks, and any counts of repeated searches, are from calculations in our DFT code, another code. The quickest 26 of 28 steps that were searched afresh in both codes had the same sort of outcome, though in one a search found only a part of the path. Their r²SCAN+rVV10 barriers and other energies differed by a mean 0.018 eV (under 2%), and by at most 0.05 eV but for two reaction energies (0.13 and 0.28 eV), whose searches probably found different products. The other 2 weren't compared.", "In a random 44 steps with a whole barrier, a harder search from another seed moved that by a mean 0.04 eV (3%), and lowered no highest saddle by over 0.05 eV, but in two it found only a barrier 0.3 or 0.5 eV (5 or 48%) higher. Of eight with a partial or stray path, it lowered one by 1.05 eV (75% of those barriers' mean). Of 11 with no barrier, it gave a saddle in one. ", "Energies are electronic ones, extrapolated to no smearing, with no zero-point, thermal or entropy terms and no spin–orbit coupling. They hold for this slab and coverage, and the slab's size wasn't varied for this case."], "reacting_bonds": {"mechanism_searched": "The reacting Si atom hands H to the Ge atom below it, and leaves.", "site_and_mechanism": "directly", "bonds_to_form": ["Ge46–H73"], "bonds_to_break": ["Si72–H73", "Si72–Ge46"]}, "outcome": "One saddle was found on the path. After that the new bonds are made, but what leaves had to be dragged off, and fell back when it was let go, so the path's end is no minimum.", "values": [{"quantity": "barrier", "definition": "The energy of the saddle less that of the surface before the step.", "eV": {"r²SCAN+rVV10": 2.42, "CCSD(T) on a cluster": 2.65, "HSE06-D3(BJ)": 2.47, "rev-vdW-DF2": 2.21, "RPBE": 2.27, "ωB97M-V on a cluster": 2.55}, "agreement": "The slab's 3 methods with dispersion span 0.26 eV, or 11% of r²SCAN+rVV10's value.", "zero_point_term_to_add_eV": {"r²SCAN+rVV10": -0.09}}, {"quantity": "reaction energy", "definition": "The energy of the products apart less that of the surface before the step. It's negative where the step releases energy. The surface after is the lowest of 2 relaxed forms.", "eV": {"r²SCAN+rVV10": 1.98, "CCSD(T) on a cluster": 1.84, "HSE06-D3(BJ)": 1.99, "rev-vdW-DF2": 1.66, "RPBE": 1.3, "ωB97M-V on a cluster": 1.69}, "agreement": "The slab's 3 methods with dispersion agree on the sign, and span 0.33 eV, or 17% of r²SCAN+rVV10's value. RPBE, without dispersion, has the same sign as r²SCAN+rVV10.", "zero_point_term_to_add_eV": {"r²SCAN+rVV10": -0.09}}], "rate_constants": {"about": "log₁₀ of rates in s⁻¹ over one saddle at one site, by harmonic transition-state theory. Each takes its method's energies, and r²SCAN+rVV10's quantum vibrations of the atoms that the zero-point terms cover, with those under 50 cm⁻¹ raised to that. The spread is that of the methods with dispersion. It isn't the whole error, since tunnelling, other paths, anharmonic motion and the other atoms' entropy are left out. None is given where a barrier is too low for the theory, or from a molecule that the method binds by under 3kT. They haven't been checked against measurements, and aren't rates of growth or etching.", "tables": [{"of": "From the surface before the step over the saddle.", "rates": [{"celsius": 25, "log10_per_second": {"r²SCAN+rVV10": -26.8, "CCSD(T) on a cluster": -30.7, "HSE06-D3(BJ)": -27.6, "rev-vdW-DF2": -23.2, "RPBE": -24.2, "ωB97M-V on a cluster": -28.9}, "spread_in_decades": 7.5}, {"celsius": 250, "log10_per_second": {"r²SCAN+rVV10": -9.7, "CCSD(T) on a cluster": -11.9, "HSE06-D3(BJ)": -10.1, "rev-vdW-DF2": -7.6, "RPBE": -8.2, "ωB97M-V on a cluster": -10.9}, "spread_in_decades": 4.3}, {"celsius": 600, "log10_per_second": {"r²SCAN+rVV10": -0.5, "CCSD(T) on a cluster": -1.9, "HSE06-D3(BJ)": -0.8, "rev-vdW-DF2": 0.7, "RPBE": 0.4, "ωB97M-V on a cluster": -1.2}, "spread_in_decades": 2.6}]}]}, "notes": ["Where two minima follow each other on the path, the saddle between them wasn't located. They can differ in conformation or in bonding.", "A separate search over sites and conformers found no product of this equation alone that lies more than 0.05 eV below this path's."], "states": {"about": "All of these are r²SCAN+rVV10's, unless a key names another method. An atom's number is its place in the cell, and a bonded neighbour is any atom within about 1.3 times the sum of the covalent radii, which at a saddle can be a mere contact. Energies count from the surface before the step, with any arriving gas far away. An imaginary wavenumber is from DFT's curvature along a direction that the optimiser's model gave, so its size is roughly a lower limit. Stiff vibrations are the harmonic ones above 1300 cm⁻¹, of the atoms around the reacting bonds alone. A slab's gap and edges are those of the whole thin slab at its k-points, surface states and underside included, so they aren't the material's own. Those points omit Γ, so they can overstate even the slab's gap, and serve only to compare states. Where a molecule has no bound empty level, its LUMO is a state of its box. The dipole is the whole cell's, and is positive where its positive end is on top. Bader's charges are left out where their basins were doubtful, and on a slab with covalent bonds between like atoms, where their signs can mislead. Hirshfeld's are on another scale, and are usually several times smaller. ", "in_order": [{"state": "the surface before the step", "is": "a minimum", "energy_eV": 0.0, "lengths_Å": {"Ge46–H73": 3.31, "Si72–H73": 1.48, "Si72–Ge46": 2.37}, "stiff_vibrations_per_cm": [2226], "bonded_neighbours_Å": {"Ge46": "Si72 2.37, Ge39 2.44, Ge37 2.44, Ge40 2.44", "Si72": "H73 1.48, F75 1.59, F74 1.59, Ge46 2.37", "H73": "Si72 1.48"}, "hirshfeld_charges_e": {"Ge46": -0.02, "Si72": 0.42, "H73": -0.07}, "gap_eV": {"r²SCAN+rVV10": 1.48, "HSE06-D3(BJ)": 1.82}, "band_edges_from_the_vacuum_eV": {"r²SCAN+rVV10": {"highest_filled": -4.9, "lowest_empty": -3.41}, "HSE06-D3(BJ)": {"highest_filled": -5.1, "lowest_empty": -3.28}}, "dipole_e_Å": -0.14}, {"state": "the path's start", "is": "a minimum", "energy_eV": 0.0, "lengths_Å": {"Ge46–H73": 3.29, "Si72–H73": 1.48, "Si72–Ge46": 2.37}}, {"state": "the saddle", "is": "a saddle", "energy_eV": 2.42, "lengths_Å": {"Ge46–H73": 1.89, "Si72–H73": 1.71, "Si72–Ge46": 2.44}, "angles_deg": {"Si72–H73–Ge46": 85, "Si72–Ge46–H73": 44}, "imaginary_wavenumber_per_cm": 416, "stiff_vibrations_per_cm": [1349], "bonded_neighbours_Å": {"Ge46": "H73 1.89, Ge40 2.44, Ge37 2.47, Ge39 2.48, Si72 2.44", "Si72": "F75 1.60, F74 1.61, H73 1.71, Ge46 2.44", "H73": "Si72 1.71, Ge46 1.89"}, "hirshfeld_charges_e": {"Ge46": 0.08, "Si72": 0.31, "H73": -0.08}, "gap_eV": {"r²SCAN+rVV10": 1.34, "HSE06-D3(BJ)": 1.72}, "dipole_e_Å": -0.35}, {"state": "intermediate 1", "is": "a minimum", "energy_eV": 1.59, "lengths_Å": {"Ge46–H73": 1.62, "Si72–H73": 1.89, "Si72–Ge46": 3.36}}, {"state": "the path's end", "is": "no minimum, but the point to which the atoms were dragged", "energy_eV": 1.84, "lengths_Å": {"Ge46–H73": 1.56, "Si72–H73": 3.02, "Si72–Ge46": 4.55}}, {"state": "the surface after the step", "is": "a minimum", "lengths_Å": {"Ge46–H73": 1.54}, "stiff_vibrations_per_cm": [2040], "bonded_neighbours_Å": {"Ge46": "H73 1.54, Ge39 2.44, Ge40 2.44, Ge37 2.44", "H73": "Ge46 1.54"}, "hirshfeld_charges_e": {"Ge46": 0.05, "H73": -0.06}, "gap_eV": {"r²SCAN+rVV10": 1.49, "HSE06-D3(BJ)": 1.82}, "band_edges_from_the_vacuum_eV": {"r²SCAN+rVV10": {"highest_filled": -4.69, "lowest_empty": -3.21}, "HSE06-D3(BJ)": {"highest_filled": -4.87, "lowest_empty": -3.06}}, "dipole_e_Å": 0.0}, {"state": "the leaving gas", "is": "a molecule of SiF₂", "bonded_neighbours_Å": {"Si72": "F75 1.60, F74 1.60"}, "hirshfeld_charges_e": {"Si72": 0.41}, "homo_lumo_gap_eV": {"r²SCAN+rVV10": 4.47, "HSE06-D3(BJ)": 5.39}}]}, "structures": {"about": "Positions in Å of the reacting groups and the atoms that hold them, with the vacuum along +z. The minima and saddles are r²SCAN+rVV10's. The slab is periodic in its plane, so two bonded atoms may be printed a cell apart.", "the path's start": "Ge37 2.00 8.08 14.06; Ge39 4.00 4.61 14.06; Ge40 6.01 8.09 14.06; Ge46 4.01 6.92 14.84; Si72 4.02 6.88 17.21; H73 5.13 6.11 17.83; F74 4.08 8.36 17.79; F75 2.65 6.24 17.73", "the saddle": "Ge37 1.98 8.10 14.06; Ge39 4.01 4.62 14.06; Ge40 6.07 8.12 14.06; Ge46 4.05 6.99 14.82; Si72 4.21 7.78 17.13; H73 4.61 6.25 16.47; F74 5.65 7.98 17.81; F75 3.28 7.21 18.30", "the surface after the step": "Ge37 2.01 8.08 14.06; Ge39 4.00 4.62 14.06; Ge40 6.00 8.08 14.06; Ge46 4.01 6.93 14.84; H73 4.01 6.93 16.39"}, "run_times": ["relaxations with the learned potential PET-MAD and D3(BJ) (75 atoms): 23 s on 8 vCPUs (Intel Xeon).", "search for the step's paths with the learned potential PET-MAD and D3(BJ) (75 atoms): 1,560 s on 16 vCPUs (AMD EPYC).", "starts for a second search with the learned potential PET-MAD and D3(BJ) (75 atoms): 363 s on 8 vCPUs (AMD EPYC).", "searches for saddles and their ends with a learned potential, and not DFT (75 atoms): 48 s on one shared H100.", "single points on a second search's paths with the learned potential PET-MAD and D3(BJ) (75 atoms): 36 s on 4 vCPUs (AMD EPYC).", "search for the lowest product with the learned potential PET-MAD and D3(BJ) (75 atoms): 159 s on 16 vCPUs (AMD EPYC).", "first guesses at the step's saddles with the learned potential PET-MAD and D3(BJ) (75 atoms): 416 s on 16 vCPUs (AMD EPYC).", "relaxations with a learned potential, and not DFT (72 atoms): 11 s on one shared H100.", "checks of the proposed structures with the learned potential PET-MAD and D3(BJ) (75 atoms): 16 s on 8 vCPUs (Intel Xeon).", "single points of a molecule or a capped cluster in HSE06-D3(BJ), ωB97M-V, r²SCAN+rVV10, in a triple-zeta basis, in PySCF, 4 runs (3 to 17 atoms): 16 to 184 s each on 8 vCPUs (AMD EPYC, Intel Xeon).", "CCSD(T) of a molecule or a capped cluster in a triple-zeta basis, with MP2 in a quadruple-zeta one, in PySCF, 3 runs (14 to 17 atoms): 236 to 1,714 s each on 16 vCPUs (AMD EPYC).", "CCSD(T) of a molecule or a capped cluster in a triple-zeta basis, with MP2 in a quadruple-zeta one, in PySCF (3 atoms): 11 s on 8 vCPUs (AMD EPYC)."]}